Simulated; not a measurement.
{"formula": "LiVPO4", "space_group": "Cmcm", "property": "band gap", "method": {"name": "HSE06, without phonons or spin–orbit coupling", "program": "dft", "known_error": "In our tests on seven magnetic oxides of Ti or V, HSE06's gap was 0.9 to 2.2 eV wider than the measured one."}, "notes": ["Whether the gap is direct is judged in the zone of the magnetic cell, which is twice as large as the crystal's primitive cell and folds its bands.", "Excitations within a partly filled d shell can absorb light far below this gap.", "The remaining notes are on the crystal's structure and ground state.", "r²SCAN+U can choose the wrong magnetic order, or give one to a crystal that really has none."], "structure": {"cell": {"a": 5.535, "b": 8.382, "c": 6.09}, "sites": [["Li", "4c", 0, 0.336, 0.25], ["V", "4a", 0, 0, 0], ["P", "4c", 0, 0.6469, 0.25], ["O", "8f", 0, 0.2512, 0.5435], ["O", "8g", 0.2231, 0.5317, 0.25]], "relaxed_in": "r²SCAN+U (U = 1 eV on V)", "starting_structure": "a calculated one from the Alexandria database"}, "values": {"band_gap_eV": 4.48, "gap_type": "indirect", "least_direct_gap_eV": 4.52, "sizes_of_the_largest_moments_within_atomic_spheres_μB": {"V": 2.26}}, "ground_state": {"method": "r²SCAN+U", "program": "dft", "energy_above_hull_meV_per_atom": 0, "band_gap_eV": 3.37, "magnetic_order": "antiferromagnetic"}, "run_times": {"this_property": ["HSE06 single point with band energies (28 atoms, 24 k-points, bands at 6 k-points, spin-polarised): 22 s on 16 vCPUs (AMD EPYC)."]}}